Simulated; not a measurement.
{"formula": "Y2Pt6Ge", "space_group": "C2/m", "property": "optical response and colour of a metal", "method": {"name": "r²SCAN", "program": "dft", "known_error": "In our tests on 21 metals, its reflectance near 633 nm missed the measured one by 4 percentage points in the median, but by 19 to 28 in copper, TiN and AuAl₂, and in an earlier test by 38 in VN."}, "notes": ["The spectrum is that of independent particles, without local fields or spin–orbit coupling. The free electrons' damping isn't calculated, but taken as 0.1 eV. The transitions between bands are smeared by 0.1 eV, and their lifetimes, which would smooth peaks and dips, are left out.", "A reflectance is a flat surface's at normal incidence, and the colour is that of its mirror reflection in daylight. They and ε are means over polarisations. The film is free-standing and has that mean ε, and the sunlight is AM1.5G. The sphere is far smaller than the wavelength, and a value for a range is a mean over photon energy.", "The lowest plasmon is taken as the first energy at which ε₁ rises through zero with an ε₂ under 2, or under 5 if that zero is sharp. The strongest peak of energy loss can lie far higher. Over 8 eV ε₁ often grazes zero, so the plasmon can be many eV wide, and another zero could have counted. Its energy hasn't been tested against measurement."], "structure": {"cell": {"a": 9.634, "b": 5.596, "c": 6.191, "beta": 103.77}, "sites": [["Y", "4i", 0.3552, 0, 0.141], ["Pt", "4i", 0.1241, 0, 0.6981], ["Pt", "8j", 0.1332, 0.2567, 0.3112], ["Ge", "2a", 0, 0, 0]], "relaxed_in": "r²SCAN", "starting_structure": "a calculated one from the Alexandria database"}, "values": {"unscreened_plasma_energy_of_free_electrons_eV": 3.66, "least_unscreened_plasma_energy_over_polarisations_eV": 3.38, "polarisation_of_plasmon_and_onset": "in the direction in which the crystal conducts best", "lowest_plasmon_eV": 12.75, "interband_onset_eV": null, "reflectance_percent": {"450 nm": 54, "550 nm": 55, "633 nm": 57, "650 nm": 57}, "permittivity_at_633_nm": {"ε1": -0.73, "ε2": 23}, "interband_ε2": {"0.5 eV": 65, "0.75 eV": 39, "1 eV": 30, "1.25 eV": 31, "1.5 eV": 32, "2 eV": 22, "3 eV": 14, "5 eV": 7.5}, "plasmonic_quality_−ε1/ε2_at_633_nm": 0.03, "colour_CIELAB": {"L*": 79, "a*": 1, "b*": 1, "C*": 2}, "sunlight_absorbed_by_an_opaque_piece_percent": 42, "daylight_through_a_10_nm_film_percent": 21, "width_of_hyperbolic_range_eV": 0.0, "absorption_of_a_small_sphere_in_water_um2_per_um3": {"400 to 700 nm": 15, "700 to 1350 nm": 4.5}, "mean_interband_ε2_from_800_to_2500_nm": 36}, "ground_state": {"method": "r²SCAN", "program": "dft", "energy_above_hull_meV_per_atom": 8, "magnetic_order": "none"}, "notes_on_the_results": {"notes": ["The free electrons' plasma energy is 3.66 eV (4.0 at 49° from a, 3.6 at 35° from c and 3.4 along b). The plasmon is given for light polarised in the direction in which the crystal conducts best. That polarisation's ε₁ first rises through zero at 1.28 eV, but with an ε₂ of 29 that is too damped to count as a plasmon. The lowest zero that is sharp, or has little loss, is the plasmon at 12.75 eV.", "For light polarised in the direction in which the crystal conducts best, the ε₂ of the transitions between bands is already over 1 at 0.3 eV, the lowest energy that is looked at, so no onset is given. A clear window, in which it stays under 1 just above the plasmon, is looked for only where the plasmon lies under 5 eV.", "At 633 nm, by axis, ε is −5.7 + 20i at 14° from a, 0.40 + 22i at 28° from c and 3.1 + 27i along b. Depending on the polarisation, the reflectance runs from 55 to 60%, a contrast of 5 points.", "The absorption of a small sphere of it in water has no strong, clear peak between 0.5 and 5 eV, but rises to 65 μm² per μm³ by 5 eV. The sphere's plasmon needs ε₁ near −3.5 and a small ε₂.", "From 1.39 eV to 2.51 eV, ε₁ is negative for one polarisation and positive for another, and that is the widest of several such stretches. But to count as hyperbolic it has to be larger in size than ε₂ in both, and no such range is 0.05 eV wide. Within that stretch it comes nearest at 1.54 eV, where ε is −7.4 + 34i at 3° from a and 7.3 + 35i along b.", "The remaining notes are on the crystal's structure and ground state.", "The crystal lies 8 meV per atom above another structure of this formula, one built by analogy with a form of Ce₂Pt₆Ge, in space group P-3m1."]}, "run_times": {"this_property": ["r²SCAN single point with independent-particle optics (9 atoms, 384 k-points, 161 bands, k·p interpolation between the k-points): 3.7 min on 4 vCPUs (AMD EPYC)."]}}